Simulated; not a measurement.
{"formula": "Mg2FeRh5B2", "space_group": "P4/mbm", "property": "relaxed structure and formation energy", "method": {"name": "r²SCAN", "program": "dft", "known_error": "On magnetic metals in our tests, it missed measured formation enthalpies by 0.08 eV per atom and volumes by 2% on average. Its competing phases and elements may have used any of our builds. Put on one zero, their energies agreed within 0.13 meV per atom in nine of ten, but about one magnetic run in fifty ended in another state."}, "notes": ["A learned potential took the relaxation's first steps, and DFT finished it. No distortion of lower symmetry was looked for, except any that an order of spins or orbitals brings, so the crystal may be unstable against one.", "The hull is built from a list of measured and predicted phases of these elements, in the same method. Most of those were relaxed by a learned potential and then loosely by DFT, which in a few left the potential's cell as it was.", "In our tests the cohesive energies of 22 transition metals missed by 0.4 eV per atom on average, and a compound carries its elements' errors in proportion.", "The states at the Fermi level are averaged over about 0.1 eV.", "A label such as Rh1 counts that element's sites, in the structure's order.", "Our list of phases has no other structure of this formula, so none was compared.", "r²SCAN puts the magnetic metals Cr, Fe and Co too low in energy beside many of their compounds, so one that has been made can seem unstable, most of all where that element is among its competing phases. In our tests, the formation energies of CoSb, Co₂P, Zr₂Co, HfCo₂, FeGe, FeSi and Cr₃Si lay about 0.1 to 0.2 eV per atom above measured ones, but those of Pt's alloys with Cr or Fe (CrPt₃, FePt, FePt₃ and Fe₃Pt) lay about as far below.", "r²SCAN can give a metal moments that are too large, or that the real one lacks, and can choose the wrong order."], "caution": "Some of these results are doubtful; see the notes after them.", "values": {"formation_energy_eV_per_atom": -0.558, "energy_above_hull_meV_per_atom": 0, "cohesive_energy_eV_per_atom": 5.33, "band_gap_eV": 0.0, "states_at_fermi_level_per_eV_per_atom": 0.25, "unenhanced_sommerfeld_coefficient_mJ_per_K2_per_mol_of_atoms": 0.6, "density_g_per_cm3": 8.42, "volume_Å3_per_atom": 12.64, "magnetic_order": "antiferromagnetic", "kind_of_order_is_decided_in_this_method": false, "net_moment_μB_per_formula_unit": 0.0, "dimensions_of_bonding": 3, "is_polar": false, "nearest_neighbours_Å": {"Rh–B": 2.14, "Fe–Rh": 2.56, "Mg–B": 2.61}, "neighbours": {"Mg": "3 B (1 at 2.61 and 2 at 2.86 Å), 10 Rh (2 at 2.74, 4 at 2.79 and 4 at 2.91 Å) and 2 Mg at 2.91 Å", "Fe": "8 Rh at 2.56 Å and 2 Fe at 2.91 Å", "Rh1": "4 B at 2.21 Å, 6 Rh (4 at 2.74 and 2 at 2.91 Å) and 4 Mg at 2.74 Å", "Rh2": "2 B at 2.14 Å (86° apart), 2 Fe at 2.56 Å, 6 Rh at 2.74 to 2.99 Å and 4 Mg (2 at 2.79 and 2 at 2.91 Å)", "B": "6 Rh (4 at 2.14 and 2 at 2.21 Å) and 3 Mg (1 at 2.61 and 2 at 2.86 Å)"}, "shortest_distances_of_other_pairs_Å": {"Mg–Fe": 3.44}, "lowest_mixture_of_other_formulas": [{"formula": "Mg2Rh5B3", "space_group": "P4/mbm", "share_of_atoms": 0.4, "formation_energy_eV_per_atom": -0.557, "structure_is_by_analogy": true}, {"formula": "Mg3Rh5B2", "space_group": "P4/mbm", "share_of_atoms": 0.4, "formation_energy_eV_per_atom": -0.598, "structure_is_from": "the Materials Project"}, {"formula": "FeRh", "space_group": "Pm-3m", "share_of_atoms": 0.2, "formation_energy_eV_per_atom": -0.235, "structure_is_from": "the Materials Project"}], "energy_above_that_mixture_meV_per_atom": -49}, "structure": {"cell": {"a": 9.322, "c": 2.909}, "sites": [["Mg", "4g", 0.1763, 0.6763, 0], ["Fe", "2a", 0, 0, 0], ["Rh", "2c", 0, 0.5, 0.5], ["Rh", "8j", 0.0708, 0.2152, 0.5], ["B", "4g", 0.3741, 0.8741, 0]], "relaxed_in": "r²SCAN", "before_relaxation": {"source": "a calculated one from the Alexandria database", "space_group": "P4/mbm", "cell": {"a": 9.418, "c": 2.917}, "sites": [["Mg", "4g", 0.1766, 0.6766, 0], ["Fe", "2a", 0, 0, 0], ["Rh", "2c", 0, 0.5, 0.5], ["Rh", "8j", 0.0705, 0.2153, 0.5], ["B", "4g", 0.374, 0.874, 0]]}}, "notes_on_the_results": {"notes": ["The formation energy is relative to hcp Mg, ferromagnetic bcc Fe, fcc Rh and α-rhombohedral B.", "The relaxed crystal is itself among the listed phases, one from Alexandria.", "The magnetic order is undecided, since the lowest states are too close to rank with confidence.", "Its electrons could fill whole bands, but these overlap the next by at least 1.34 eV."]}, "run_times": {"relaxation_and_ground_state": ["The learned potential PET-OMat, first guess at the structure, which DFT may not use (20 atoms): 9 s on 4 vCPUs (Intel Xeon).", "r²SCAN single point, 2 runs (20 atoms): 25 s (32 k-points, spin-polarised) and 26 s (162 k-points, light settings) on 4 vCPUs (Intel Xeon).", "r²SCAN single point, 15 runs (spin-polarised): from 9 s (20 atoms, 224 k-points, light settings) to 1.9 min (40 atoms, 162 k-points, light settings) on 16 vCPUs, summing to 8.2 min.", "r²SCAN relaxation, 3 runs (spin-polarised): from 17 s (20 atoms, 144 k-points, 5 steps) to 1.7 min (40 atoms, 176 k-points, 3 steps) on 16 vCPUs, summing to 3.0 min.", "r²SCAN single point with band energies (40 atoms, 176 k-points, bands at 107 k-points, spin-polarised): 2.2 min on 16 vCPUs (Intel Xeon).", "Together these used 3.6 vCPU-hours."]}}